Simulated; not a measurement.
{"formula": "ZrVO4", "space_group": "C2/m", "property": "orbital make-up of the electronic states", "method": {"name": "r²SCAN+U (U = 1 eV on V), with Löwdin's projections of the states", "program": "our DFT code", "known_error": "In our tests on eleven compounds of Cr to Ni, VASP's U, which acts on other orbitals than our DFT code's, gave the d states 1 to 9 points more of the valence edge, in one made the lowest empty state another band's, and moved the d states' centre up by up to 0.4 eV and the anion's p down by up to 0.6 in the five where those were compared, while another choice of orbitals often changes a share by 10 to 60% of itself."}, "notes": ["Our DFT code projects the states on free atoms' orbitals, made orthogonal by Löwdin's method, and our own script averages over energy, so counts and shares are approximate.", "A shell's centre is the mean energy of the middle 80% of its filled states, over all its element's atoms, and its marks are the means around their 10% and 90% points. Its count includes its share of the bonds, so a formally empty shell has one too.", "What a shell has below the lowest energy that is counted, as in the 2s bands of N, O and F, is left out, so its count can be short.", "Energies are from the valence-band top, and states are counted down to −12 eV. A shell may have gaps between its marks, so its centre is a mean and needn't be a level. Weight in a distant band can pull a mark far out, and the centre too.", "The U lowers the filled states of the shell that it acts on and raises the empty ones, so these figures depend on its size.", "The shares of the highest filled and the lowest empty state are means over any states that are degenerate with them. Those within 0.3 eV can differ, since a flatter band nearby can outweigh that state.", "The rest of the states lies in shells that aren't named, such as most elements' outer s, or in no orbital, as between the atoms. Most metals' empty p shells aren't projected on, so their neighbours' counts and shares take in part of that weight.", "The remaining notes are on the crystal's structure and ground state.", "r²SCAN+U can choose the wrong magnetic order, or give one to a crystal that really has none.", "A U can give moments to a compound with one d electron that really has none, as it does the metal SrVO₃, and VO₂, whose ions really pair."], "caution": "The crystal's structure or ground state is in some doubt; see the notes after the results.", "values": {"filled_shells": {"Zr 4d": {"electrons_per_atom": 1.7, "centre_eV": -4.71, "lower_mark_eV": -5.9, "upper_mark_eV": -2.8}, "V 3d": {"electrons_per_atom": 2.9, "centre_eV": -3.58, "lower_mark_eV": -5.7, "upper_mark_eV": -0.2}, "O 2p": {"electrons_per_atom": 4.9, "centre_eV": -3.79, "lower_mark_eV": -5.7, "upper_mark_eV": -2.2}}, "shares_within_0.3_eV_of_the_valence_band_top_percent": {"V 3d": 70, "O 2p": 25, "Zr 4d": 3, "the rest": 2}, "shares_within_0.3_eV_of_the_conduction_band_bottom_percent": {"V 3d": 74, "O 2p": 17, "Zr 4d": 7, "the rest": 3}, "shares_of_the_highest_filled_state_percent": {"V 3d": 68, "O 2p": 26, "Zr 4d": 3, "the rest": 3}, "shares_of_the_lowest_empty_state_percent": {"V 3d": 73, "O 2p": 17, "Zr 4d": 8, "the rest": 3}}, "structure": {"cell": {"a": 12.787, "b": 3.865, "c": 6.688, "beta": 107.46}, "sites": [["Zr", "4i", 0.1047, 0, 0.2123], ["V", "4i", 0.1951, 0, 0.7961], ["O", "4i", 0.0608, 0, 0.8799], ["O", "4i", 0.1284, 0, 0.5388], ["O", "4i", 0.2654, 0, 0.1387], ["O", "4i", 0.3448, 0, 0.7664]], "relaxed_in": "r²SCAN+U (U = 1 eV on V)", "starting_structure": "a calculated one from the Alexandria database"}, "ground_state": {"method": "r²SCAN+U", "program": "our DFT code", "energy_above_hull_meV_per_atom": 53, "magnetic_order": "antiferromagnetic", "kind_of_order_is_decided_in_this_method": false}, "notes_on_the_results": {"notes": ["The remaining notes are on the crystal's structure and ground state.", "Another structure of this formula, one from Alexandria in space group P2/c, lies 51 meV per atom below the crystal.", "The magnetic order is undecided, since the lowest states are too close to rank with confidence.", "The gap depends on the order: in r²SCAN+U and on the same k-points, another state, with a net moment of 1.0 μB per formula unit, has a gap that is 0.08 eV narrower.", "The electrons with a U may settle in several states, and this is the lowest that a search found in this cell."]}, "run_times": {"this_property": ["Our DFT code, r²SCAN+U single point with density of states (24 atoms, 84 k-points, 630-point k-mesh for the density of states, spin-polarised): 60 s on 16 vCPUs (AMD EPYC)."]}}